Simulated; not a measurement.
{"formula": "Sr6CaHf(BO3)6", "space_group": "R-3", "property": "point defect", "of": {"defect": "La on Ca's site"}, "method": {"name": "r²SCAN supercell at one k-point, searched from several starting structures in PBEsol, corrected for its size, and set against HSE06's band edges", "program": "VASP 6.6.1, with our DFT code for the band edges and the permittivity, and pydefect 0.10.1 for the correction"}, "notes": ["Charges from +1 to −1 were calculated, in a supercell of 128 atoms whose images lie 12.3 Å apart. There, at one mean-value k-point, away from Γ, VASP relaxed ten defect structures with PBEsol, and then, with r²SCAN, the best at each charge that the defect held. A relaxation stops, often at its first step in the second functional, once it is predicted to gain under 4 meV more in the first or 8 meV in the second, and that gain is counted. One that runs out of steps may have up to 50 meV left. The size correction (after Kumagai and Oba) uses a static permittivity of 11.5 to 11.7 by axis.", "Where La has a partly filled d or f shell, its levels are less sure, since r²SCAN misplaces such a shell.", "The remaining notes are on the crystal's structure and ground state.", "The gap in r²SCAN is typically 20 to 30% too narrow, by our tests."], "caution": "Some of these results are doubtful; see the notes after them.", "values": {"host_band_gap_eV": 6.46, "stable_charges": [1, 0], "further_charges_may_be_stable": true, "transition_levels": [{"charges": "+1/0", "above_valence_band_eV": null, "below_conduction_band_eV": null}], "formation_energy_with_fermi_level_at_valence_band_top_eV": {"+1": -3.5, "0": null}, "formation_energy_with_fermi_level_in_mid_gap_eV": -0.27, "growth_for_these_energies": {"favours_the_defect": "most", "chemical_potentials_from_elements_at_0_K_eV": {"La": -3.23, "Ca": -2.69}, "in_equilibrium_with": ["solid Sr₃(BO₃)₂ from the Materials Project", "solid SrHfO₃ from the Materials Project", "solid SrHf(BO₃)₂ from OQMD", "solid HfB₂ from the Materials Project", "solid LaBO₃ from the Materials Project"]}, "unpaired_electrons": {"+1": 0, "0": 1}}, "structure": {"cell": {"a": 12.291, "c": 9.325}, "sites": [["Sr", "18f", 0.0362, 0.4666, 0.3128], ["Ca", "3a", 0, 0, 0], ["Hf", "3b", 0, 0, 0.5], ["B", "18f", 0.0597, 0.1961, 0.2376], ["O", "18f", 0.0068, 0.2641, 0.1906], ["O", "18f", 0.0345, 0.8669, 0.1538], ["O", "18f", 0.0437, 0.1587, 0.3825]], "relaxed_in": "r²SCAN", "starting_structure": "a calculated one from the Materials Cloud three-dimensional crystals database, as copied in the data set Massive Atomic Diversity"}, "ground_state": {"method": "r²SCAN", "program": "our DFT code", "energy_above_hull_meV_per_atom": 0, "magnetic_order": "none"}, "notes_on_the_results": {"notes": ["Aligned by the mean electrostatic potential, HSE06's valence-band top lies 0.84 eV below r²SCAN's, and its conduction-band bottom 0.32 eV above r²SCAN's, whose gap is 5.30 eV with the supercell's settings. These values leave out spin–orbit coupling, which narrows the ground state's gap by 0.03 eV. Unless it is said below, a deep level stays put while those edges move, so its depth changes by that edge's shift.", "The charges' crossing (+1/−1) lies 5.62 eV above the valence-band top.", "At a charge of +1, it has 6 O at 2.41 Å, where Ca had 6 O at 2.37 Å. At a charge of −1, it has 6 O at 2.31 to 2.55 Å, where Ca had 6 O at 2.37 Å, and lies 0.3 Å off the site. At a charge of 0 the defect has the localised electron. 100% of its orbital is on one La. The La's 6 bonds to O, of 2.41 Å, lengthen by 0.17 Å.", "The following capture's numbers are only for information, and aren't settled, since the energy of one of its two charges isn't. At a charge of 0 the defect can capture a hole from the valence-band top, which frees 4.91 eV. The atoms then move, by 2.1 amu^½ Å in mass-weighted distance, and give 1.36 eV to phonons, so the emission peaks at 3.55 eV. Of that relaxation, 0.40 eV is the correction for the cell's size, mostly for the ions' polarisation beyond it. The motion and its forces are only those within the cell. By the forces that set off that motion, the phonons' mean energy is 70 meV, and so the Huang–Rhys factor is 20. That makes the band 0.73 eV wide at half its height in the cold, and 0.78 eV at 300 K. The two states' parabolas cross 2.3 eV up, which is the classical barrier to capture without light. Any error in HSE06's gap passes into these energies.", "At a charge of 0 the electron settles on La, whose empty 4f levels r²SCAN puts too low, so that charge's energy and levels aren't settled. Whether a charge more negative than 0 is stable isn't known, since that turns on an energy that this method can't give.", "These numbers aren't settled, and are only for information. With the Fermi level at the valence-band top, the formation energy came out at 1.42 eV at a charge of 0 and 7.75 eV at −1. A localised carrier's energy is from an orbital of the distorted cell without it, and moves with its band edge from r²SCAN to HSE06. Counted from the valence-band top, the runs put the level (+1/0) at 4.91 eV and the level (0/−1) at 6.34 eV.", "O₂ is taken as no richer than at 1000 K and 1 bar, and all else is at 0 K. With the Fermi level less than 3.50 eV above the valence-band top its energy is below zero, so it would form until it had pushed the Fermi level back.", "Only the nearest neighbours are listed, so longer bonds may be left out. HSE06 often makes so wide a gap too narrow, by a few tenths of an eV or, in the widest, by over 2 eV, so levels may lie further from one edge or both than is given, and one just inside the true gap may be missed. The edges' error also passes into the formation energies of charged states, and of those with a shallow or localised carrier."], "on_the_method": {"known_error": "Twenty donors' levels were 0.15 eV from measured ones on average, but the seven deeper than 0.1 eV were 0.4 off and the worst 1.4; formation energies were 0.5 eV off for Schottky and Frenkel pairs, nearly all in halides, and a like calculation of neutral oxygen vacancies was 0.8 eV off."}}, "run_times": {"this_property": ["Our DFT code, HSE06 single point with band energies (32 atoms, 3×3×3 k-mesh, bands at 1 k-point): 1.8 min on 16 vCPUs (AMD EPYC).", "Our DFT code, r²SCAN single point with band energies (32 atoms, 54 k-points, bands at 4 k-points): 8 s on 16 vCPUs (AMD EPYC).", "Our DFT code, r²SCAN DFPT Γ-point phonons, permittivity and Born charges with their ground state (32 atoms, 3×3×3 k-mesh, further k-points of its own for the field's response): 65 s on 16 vCPUs (AMD EPYC).", "pydefect, finite-size charge corrections, 15 runs: 2 to 6 s each on 4 vCPUs, summing to 41 s.", "Its runs, timed or not, include those on the perfect crystal, and any on an element, but not those behind its hull of competing phases."]}}